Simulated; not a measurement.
{"formula": "CrWO3", "space_group": "P2_1/c", "property": "dielectric response", "method": {"name": "r²SCAN+U (U = 1 eV on Cr and 3 eV on W) finite displacements for the vibrations and the Born charges, by forces and Berry phases, and HSE06 perturbation theory for the electronic permittivity, at 0 K, in its magnetic order", "program": "dft", "known_error": "In our tests of this method on magnetic insulators in which HSE06 gave a value, most of them with a U, the electronic permittivity was typically 5% from the measured one (12 crystals, whose mean errors reached 10%), and the static one typically 7% (15, many measured at room temperature, whose mean errors reached 21%), but no tested crystal had a moment on a 4d or 5d metal."}, "notes": ["Perturbation theory here doesn't take r²SCAN with spin, so the electronic permittivity is HSE06's, on the same structure.", "The indices and the reflectance, at normal incidence, hold well below the gap and above the vibrations, and the polarisability is by Clausius and Mossotti's relation. A single permittivity is a mean over directions, and the single index and the reflectance follow from the mean electronic permittivity. The principal indices are listed lowest first, and the birefringence is their spread.", "Tensors have x along a and y in the plane of a and b, and a Born tensor is that of the atom at its site's listed position, with a row for each direction of the field. An element's sites are numbered in the structure's order.", "The listed frequencies are harmonic, at Γ and transverse, with each degenerate set given once. Stability away from Γ wasn't calculated.", "The values leave out spin–orbit coupling.", "The remaining notes are on the crystal's structure and ground state.", "The gap in r²SCAN+U may be too narrow, but a U on Mo or W can also open a gap in a crystal that is really a metal.", "The magnetic orders were compared without spin–orbit coupling, which is strong on W, and can change which is lowest.", "r²SCAN+U can choose the wrong magnetic order, or give one to a crystal that really has none."], "caution": "Some of these results are doubtful; see the notes after them.", "values": {"static_permittivity": 14.0, "electronic_permittivity": 8.41, "ionic_permittivity": 5.63, "refractive_index": 2.9, "principal_refractive_indices": [2.644, 2.792, 3.23], "birefringence": 0.585, "reflectance_below_the_gap": 0.237, "electronic_polarisability_Å3_per_formula_unit": 9.53, "static_permittivity_tensor": [[15.4, 0, -2.3], [0, 12.5, 0], [-2.3, 0, 14.2]], "electronic_permittivity_tensor": [[9.96, 0, -1.18], [0, 7.79, 0], [-1.18, 0, 7.46]], "born_charges_e": [{"site": "Cr", "mean": 3.48, "tensor": [[3.5, 0.56, -0.21], [-0.04, 3.48, -0.16], [0.11, 0.17, 3.46]]}, {"site": "W", "mean": 2.94, "tensor": [[3.12, -0.12, 0.27], [0.15, 2.78, 0.14], [-0.09, -0.08, 2.92]]}, {"site": "O1", "mean": -2.2, "tensor": [[-1.79, 0.46, 0.26], [0.24, -2.47, 0.23], [0.07, 0.43, -2.35]]}, {"site": "O2", "mean": -1.96, "tensor": [[-1.44, 0.3, 0.14], [-0.21, -1.62, 0.14], [-0.11, 0.12, -2.82]]}, {"site": "O3", "mean": -2.25, "tensor": [[-3.39, -1.43, -0.46], [-0.44, -2.16, 0.3], [0.02, 0.85, -1.21]]}], "infrared_active_frequencies_cm-1": [137, 150, 171, 183, 193, 211, 229, 231, 260, 264, 274, 326, 366, 380, 391, 448, 455, 478, 488, 518, 527, 556, 563, 576, 642, 647, 654], "permittivity_that_each_adds": [0.0, 0.01, 0.05, 0.01, 0.1, 0.31, 0.1, 0.05, 0.11, 0.03, 0.15, 0.8, 0.19, 0.03, 0.18, 0.94, 0.34, 0.28, 0.09, 0.33, 0.21, 0.35, 0.39, 0.11, 0.05, 0.4, 0.02], "other_optical_frequencies_cm-1": [92, 108, 122, 148, 157, 171, 208, 217, 249, 271, 287, 288, 325, 345, 350, 366, 397, 398, 454, 455, 456, 489, 517, 541, 552, 573, 590, 622, 641, 647], "highest_polar_longitudinal_frequency_cm-1": 702}, "structure": {"cell": {"a": 5.696, "b": 5.308, "c": 7.491, "beta": 97.8}, "sites": [["Cr", "4e", 0.1031, 0.2483, 0.0734], ["W", "4e", 0.283, 0.7411, 0.2625], ["O", "4e", 0.0685, 0.0749, 0.3329], ["O", "4e", 0.2246, 0.579, 0.5112], ["O", "4e", 0.3951, 0.091, 0.6663]], "relaxed_in": "r²SCAN+U (U = 1 eV on Cr and 3 eV on W)", "starting_structure": "a calculated one from the Open Quantum Materials Database"}, "ground_state": {"method": "r²SCAN+U", "program": "dft", "energy_above_hull_meV_per_atom": 266, "magnetic_order": "antiferromagnetic"}, "notes_on_the_results": {"notes": ["Of the 5.63 that the ions add to the mean permittivity, 0.94 comes from the vibration at 448 cm⁻¹ (kinetic energy 90% O) and 0.80 from that at 326 cm⁻¹ (81% O and 18% Cr). The lowest vibration that adds 0.1 or more is at 211 cm⁻¹ (51% O and 42% Cr), and adds 0.31. The polar vibrations' mean frequency, weighted by what each adds and taken over inverse squares, is 371 cm⁻¹. That leaves out those under 193 cm⁻¹, which together add only 0.07.", "The lowest optical vibration's kinetic energy is 86% W, and the highest one's 94% O.", "Where the gap without exact exchange is narrow or closed, as it is here, HSE06's electronic permittivity can be far off.", "Whether it has a gap depends on its magnetic state, since it is a metal in at least one other that was tried.", "The structure's symmetry forbids piezoelectricity.", "For comparison, the crystal was relaxed again and calculated wholly in PBEsol, with a U of 2.8 eV on Cr and 6.2 eV on W. Its volume there is 1.2% larger. Its gap on the k-mesh is then 0.77 eV. That gives a mean electronic permittivity of 7.00 and a static one of 12.7, with the lowest vibration at 94 cm⁻¹. That relaxation, and any run in PBEsol with phonons or Berry phases, count in this record's times, but not in its values.", "The remaining notes are on the crystal's structure and ground state.", "The crystal's relaxation began in space group R-3c with 10 atoms in the primitive cell, and didn't keep that symmetry.", "The lowest calculated mixture of competing phases rests on the fitted energy of W, with which that metal's compounds are usually off by 0.1 eV for each of its atoms, and seldom by over 0.3. Alloys and other metal-rich compounds of W are left out in r²SCAN+U, and one of them might lower the mixture.", "Against the structure on which the magnetic orders were first compared, the lowest one's relaxation strains the crystal by up to 6.2% and shifts atoms by up to 1.07 Å."]}, "run_times": {"this_property": ["r²SCAN+U finite-difference Γ-point phonons with their ground state (40 atoms, 60 k-points, spin-polarised): 31 min on 16 vCPUs (AMD EPYC).", "r²SCAN+U single point with Berry-phase polarisation, 31 runs (40 atoms, 140 k-points, spin-polarised): 43 s to 3.9 min each on 16 vCPUs (AMD EPYC), summing to 96 min.", "HSE06 single point (40 atoms, 18 k-points, spin-polarised): 65 s on 16 vCPUs (AMD EPYC).", "HSE06 DFPT permittivity and Born charges with their ground state (40 atoms, 18 k-points, further k-points of its own for the field's response, spin-polarised): 12 min on 32 vCPUs (AMD EPYC).", "PBEsol+U single point, 3 runs (40 atoms, spin-polarised): from 12 s (24 k-points) to 27 s (96 k-points) on 16 vCPUs (AMD EPYC), summing to 64 s.", "PBEsol+U relaxation (40 atoms, 48 k-points, spin-polarised, 7 steps): 40 s on 16 vCPUs (AMD EPYC).", "PBEsol+U single point with band energies, 2 runs (40 atoms, 80 k-points, spin-polarised): 28 s (bands at 21 k-points) and 87 s (bands at 113 k-points) on 16 vCPUs (AMD EPYC).", "PBEsol+U DFPT Γ-point phonons, permittivity and Born charges with their ground state (40 atoms, 48 k-points, further k-points of its own for the field's response, spin-polarised): 15 min on 16 vCPUs (AMD EPYC).", "Together these used 45 vCPU-hours."]}}